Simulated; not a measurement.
{"series": "Capture at the levels of C_Si–Mg_Si in 4H-SiC", "what_changes": "the charge", "about": "These values are gathered from the members' own records, and the series may have further members that aren't given here. A pair of members is compared in the methods that have both. The methods disagree on it if two put it in opposite orders, each by more than any stated margin, and it's otherwise too close to tell if one is within that margin. Signs are counted likewise. A percentage is null where the mean size is within the margin. Agreement between methods doesn't show that they're right.", "quantities": [{"quantity": "the level above the valence band, in eV", "methods_and_checks": ["DFT, in supercells of 120 to 224 sites, with the screened hybrid HSE06, r²SCAN with 1/ε∞ of exact exchange (DD-r²SCAN), the middle-range hybrid HISS and plain r²SCAN. Each has its own band edges and its own curves, along the line between the two charges' minima. A small v is a vacancy. HSE06's levels passed their lab check, missing 55 measured ones, mostly in Si, Ge and GaN, by 0.13 eV on average (10% of the gap), while HISS's and r²SCAN's failed it. HSE06's differences within a host missed by 0.14 eV, nearly their own mean size, its only three in oxides were about 0.4 eV too shallow, and no gate oxide or silicon nitride was checked."], "members": [{"member": "(+1/0)", "note": "It lies on the hexagonal site of Si and the quasi-cubic site of Si. Its own record has further notes.", "HSE06": 0.32, "DD-r²SCAN": 0.45, "HISS": 0.51, "r²SCAN": 0.04}, {"member": "(0/-1)", "note": "It lies on the hexagonal site of Si and the quasi-cubic site of Si. Its own record has further notes.", "HSE06": 0.74, "DD-r²SCAN": 0.89, "r²SCAN": 0.49}, {"member": "(-1/-2)", "note": "It lies on the quasi-cubic site of Si and the quasi-cubic site of Si.", "HSE06": 1.52, "DD-r²SCAN": 1.7, "HISS": 1.86, "r²SCAN": 1.2}]}, {"quantity": "the mean of the two charges' relaxation energies, in eV", "methods_and_checks": ["DFT, in supercells of 120 to 224 sites, with the screened hybrid HSE06, r²SCAN with 1/ε∞ of exact exchange (DD-r²SCAN), the middle-range hybrid HISS and plain r²SCAN. Each has its own band edges and its own curves, along the line between the two charges' minima. A small v is a vacancy. These missed their lab check: 20 in HSE06, mostly in GaN, were too large by 0.17 eV on average (53% of their mean), as an offset and not a factor, though changes within a host were good to 28%."], "members": [{"member": "(+1/0)", "note": "It lies on the hexagonal site of Si and the quasi-cubic site of Si. Its own record has further notes.", "HSE06": 0.32, "DD-r²SCAN": 0.34, "HISS": 0.42, "r²SCAN": 0.22}, {"member": "(0/-1)", "note": "It lies on the hexagonal site of Si and the quasi-cubic site of Si. Its own record has further notes.", "HSE06": 0.35, "DD-r²SCAN": 0.38, "HISS": 0.48, "r²SCAN": 0.24}, {"member": "(-1/-2)", "note": "It lies on the quasi-cubic site of Si and the quasi-cubic site of Si.", "HSE06": 0.43, "DD-r²SCAN": 0.45, "HISS": 0.51, "r²SCAN": 0.36}], "agreement": {"margin": 0.03, "all methods": {"on_each_member's_sign": {"agree": 3, "disagree": 0}, "on_each_pair's_order": {"disagree": 0}}, "DD-r²SCAN against HSE06": {"on_each_member's_sign": {"agree": 3, "disagree": 0}, "on_each_pair's_order": {"disagree": 0}, "mean_difference": 0.0233, "mean_absolute_difference_as_percent_of_the_mean_size": 6.4, "mean_absolute_difference_in_changes_between_members_as_percent_of_their_mean_size": 9.1}, "HISS against HSE06": {"on_each_member's_sign": {"agree": 3, "disagree": 0}, "on_each_pair's_order": {"disagree": 0}, "mean_difference": 0.103, "mean_absolute_difference_as_percent_of_the_mean_size": 28.2, "mean_absolute_difference_in_changes_between_members_as_percent_of_their_mean_size": 45.5}, "r²SCAN against HSE06": {"on_each_member's_sign": {"agree": 3, "disagree": 0}, "on_each_pair's_order": {"disagree": 0}, "mean_difference": -0.0933, "mean_absolute_difference_as_percent_of_the_mean_size": 25.5, "mean_absolute_difference_in_changes_between_members_as_percent_of_their_mean_size": 36.4}}}, {"quantity": "the classical barrier to capturing an electron, in eV, where the level is in the gap and the curves give one under 2.5", "methods_and_checks": ["DFT, in supercells of 120 to 224 sites, with the screened hybrid HSE06, r²SCAN with 1/ε∞ of exact exchange (DD-r²SCAN), the middle-range hybrid HISS and plain r²SCAN. Each has its own band edges and its own curves, along the line between the two charges' minima. A small v is a vacancy. These missed their lab check: half of 16 in HSE06 were 0.12 to 2.3 eV where the measured activation energy is under 0.09, so a high one doesn't show that the real capture is slow."], "members": [{"member": "(+1/0)", "note": "It lies on the hexagonal site of Si and the quasi-cubic site of Si. Its own record has further notes. HSE06's is over 2.5."}, {"member": "(0/-1)", "note": "It lies on the hexagonal site of Si and the quasi-cubic site of Si. Its own record has further notes. HSE06's, DD-r²SCAN's, HISS's and r²SCAN's rest on an extended curve."}, {"member": "(-1/-2)", "note": "It lies on the quasi-cubic site of Si and the quasi-cubic site of Si."}]}, {"quantity": "the classical barrier to capturing a hole, in eV, where the level is in the gap and the curves give one under 2.5", "methods_and_checks": ["DFT, in supercells of 120 to 224 sites, with the screened hybrid HSE06, r²SCAN with 1/ε∞ of exact exchange (DD-r²SCAN), the middle-range hybrid HISS and plain r²SCAN. Each has its own band edges and its own curves, along the line between the two charges' minima. A small v is a vacancy. These missed their lab check: half of 16 in HSE06 were 0.12 to 2.3 eV where the measured activation energy is under 0.09, so a high one doesn't show that the real capture is slow."], "members": [{"member": "(+1/0)", "note": "It lies on the hexagonal site of Si and the quasi-cubic site of Si. Its own record has further notes.", "HSE06": 0.0, "DD-r²SCAN": 0.02, "HISS": 0.01, "r²SCAN": 0.04}, {"member": "(0/-1)", "note": "It lies on the hexagonal site of Si and the quasi-cubic site of Si. Its own record has further notes. HSE06's and HISS's rest on an extended curve."}, {"member": "(-1/-2)", "note": "It lies on the quasi-cubic site of Si and the quasi-cubic site of Si. HSE06's, DD-r²SCAN's and HISS's rest on an extended curve."}]}]}